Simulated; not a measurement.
{"formula": "La2PtGa8", "space_group": "P4/mmm", "property": "relaxed structure and formation energy", "method": {"name": "r²SCAN", "program": "dft", "known_error": "On alloys and other crystals with few anions or none in our tests, it missed measured formation enthalpies by 0.05 eV per atom and volumes by 1.5% on average. Its competing phases and elements may have used any of our builds. Put on one zero, their energies agreed within 0.13 meV per atom in nine of ten, but about one magnetic run in fifty ended in another state."}, "notes": ["The values with spin–orbit coupling rest on a further run, with no atom moved. All the others leave it out.", "The hull is built from a list of measured and predicted phases of these elements, in the same method. Most of those were relaxed by a learned potential and then loosely by DFT, which in a few left the potential's cell as it was.", "In our tests the cohesive energies of 22 transition metals missed by 0.4 eV per atom on average, and a compound carries its elements' errors in proportion.", "The states at the Fermi level are averaged over about 0.1 eV.", "A label such as Ga1 counts that element's sites, in the structure's order.", "The formation energy is relative to double hcp La, fcc Pt and α-Ga.", "Our list of phases has no other structure of this formula, so none was compared."], "values": {"formation_energy_eV_per_atom": -0.556, "energy_above_hull_meV_per_atom": 157, "cohesive_energy_eV_per_atom": 3.85, "band_gap_eV": 0.0, "states_at_fermi_level_per_eV_per_atom": 0.35, "unenhanced_sommerfeld_coefficient_mJ_per_K2_per_mol_of_atoms": 0.82, "density_g_per_cm3": 7.56, "volume_Å3_per_atom": 20.58, "magnetic_order": "none", "formation_energy_with_spin_orbit_eV_per_atom": -0.553, "band_gap_with_spin_orbit_eV": 0.0, "states_at_fermi_level_with_spin_orbit_per_eV_per_atom": 0.35, "dimensions_of_bonding": 3, "is_polar": false, "nearest_neighbours_Å": {"Pt–Ga": 2.6, "Ga–Ga": 2.72, "La–Ga": 3.09}, "neighbours": {"La": "12 Ga (4 at 3.09, 4 at 3.14 and 4 at 3.16 Å) and 1 Pt at 3.51 Å", "Pt": "8 Ga at 2.60 Å and 2 La at 3.51 Å", "Ga1": "8 Ga (4 at 3.13 and 4 at 3.27 Å) and 4 La at 3.16 Å [cuboctahedron]", "Ga2": "8 Ga (4 at 2.98 and 4 at 3.27 Å) and 4 La at 3.14 Å [cuboctahedron]", "Ga3": "2 Pt at 2.60 Å, 7 Ga (1 at 2.72, 2 at 2.98 and 4 at 3.13 Å) and 2 La at 3.09 Å"}, "lowest_mixture_of_other_formulas": [{"formula": "La2PtGa7", "space_group": "P4mm", "share_of_atoms": 0.606, "formation_energy_eV_per_atom": -0.766, "structure_is_by_analogy": true}, {"formula": "La2PtGa10", "space_group": "I4/mmm", "share_of_atoms": 0.394, "formation_energy_eV_per_atom": -0.631, "structure_is_by_analogy": true}], "energy_above_that_mixture_meV_per_atom": 157}, "structure": {"cell": {"a": 4.433, "c": 11.518}, "sites": [["La", "2g", 0, 0, 0.305], ["Pt", "1a", 0, 0, 0], ["Ga", "2e", 0, 0.5, 0.5], ["Ga", "2h", 0.5, 0.5, 0.2914], ["Ga", "4i", 0, 0.5, 0.1181]], "relaxed_in": "r²SCAN", "before_relaxation": {"source": "a guess, made by putting other elements into a structure that a learned potential had relaxed, and scaling its cell", "space_group": "P4/mmm", "cell": {"a": 4.428, "c": 11.316}, "sites": [["La", "2g", 0, 0, 0.3108], ["Pt", "1a", 0, 0, 0], ["Ga", "2e", 0, 0.5, 0.5], ["Ga", "2h", 0.5, 0.5, 0.305], ["Ga", "4i", 0, 0.5, 0.1251]]}}, "notes_on_the_results": {"notes": ["DFT reaches this structure both by itself and after a learned potential has taken the relaxation's first steps. No distortion of lower symmetry was looked for, except any that an order of spins or orbitals brings, so the crystal may be unstable against one.", "No moments survive from a start with parallel spins."]}, "run_times": {"relaxation_and_ground_state": ["The learned potential PET-MAD, first guess at the structure, which DFT may not use (11 atoms): 10 s on 4 vCPUs (Intel Xeon).", "r²SCAN single point, 5 runs (11 atoms): from 11 s (36 k-points, spin-polarised) to 18 s (128 k-points, spin-polarised, light settings) on 4 vCPUs (AMD EPYC), summing to 64 s.", "r²SCAN relaxation, 2 runs (11 atoms, 6 steps): 14 s (196 k-points) and 19 s (384 k-points) on 16 vCPUs (AMD EPYC).", "r²SCAN relaxation (11 atoms, 72 k-points, 5 steps): 10 s on 4 vCPUs (AMD EPYC).", "r²SCAN single point with band energies (11 atoms, 196 k-points, bands at 121 k-points): 13 s on 16 vCPUs (AMD EPYC).", "r²SCAN single point with density of states (11 atoms, 147 k-points, 1,176-point k-mesh for the density of states): 12 s on 16 vCPUs (AMD EPYC).", "r²SCAN+SOC single point with density of states (11 atoms, 147 k-points, 1,176-point k-mesh for the density of states): 34 s on 16 vCPUs (AMD EPYC).", "Together these used 30 vCPU-minutes."]}}